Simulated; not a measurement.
{"formula": "RbFe2S3", "space_group": "Cmcm", "property": "electronic permittivity and Born charges", "method": {"name": "HSE06 perturbation theory, with the ions held, on the structure from r²SCAN, in its magnetic order and averaged over that order's domains", "program": "dft", "known_error": "In our tests of HSE06 on 15 magnetic insulators, beside four in which it gave no value or didn't finish, the electronic permittivity was typically 6% from the measured one, and no crystal's mean error was much over 10%, except in two compounds of Eu, whose values were 20 and 51% too high."}, "notes": ["The indices and the reflectance, at normal incidence, hold well below the gap and above the vibrations, and the polarisability is by Clausius and Mossotti's relation. A single permittivity is a mean over directions, and the single index and the reflectance follow from the mean electronic permittivity. The principal indices are listed lowest first, and the birefringence is their spread.", "Tensors have x along a and y in the plane of a and b, and a Born tensor is that of the atom at its site's listed position, with a row for each direction of the field. An element's sites are numbered in the structure's order.", "The structure's stability wasn't tested in HSE06.", "The remaining notes are on the crystal's structure and ground state.", "r²SCAN can choose the wrong magnetic order, or give one to a crystal that really has none."], "caution": "Some of these results are doubtful; see the notes after them.", "values": {"electronic_permittivity": 5.16, "refractive_index": 2.27, "principal_refractive_indices": [1.914, 2.303, 2.552], "birefringence": 0.638, "reflectance_below_the_gap": 0.151, "electronic_polarisability_Å3_per_formula_unit": 20.2, "electronic_permittivity_tensor": [[5.3, 0, 0], [0, 3.67, 0], [0, 0, 6.51]], "born_charges_e": [{"site": "Rb", "mean": 1.45, "tensor": [[1.62, 0, 0], [0, 1.41, 0], [0, 0, 1.3]]}, {"site": "Fe", "mean": 1.27, "tensor": [[0.47, 0, 0], [0, 0.77, -0.45], [0, -0.58, 2.59]]}, {"site": "S1", "mean": -0.7, "tensor": [[0.69, 0, 0], [0, -0.64, 0], [0, 0, -2.14]]}, {"site": "S2", "mean": -1.65, "tensor": [[-1.62, -1.22, 0], [-0.57, -1.16, 0], [0, 0, -2.17]]}]}, "structure": {"cell": {"a": 9.218, "b": 11.472, "c": 5.496}, "sites": [["Rb", "4c", 0, 0.1707, 0.25], ["Fe", "8e", 0.3553, 0, 0], ["S", "4c", 0, 0.6134, 0.25], ["S", "8g", 0.2257, 0.8911, 0.25]], "relaxed_in": "r²SCAN", "starting_structure": "a measured one from the Crystallography Open Database"}, "ground_state": {"method": "r²SCAN", "program": "dft", "energy_above_hull_meV_per_atom": 0, "magnetic_order": "antiferromagnetic"}, "notes_on_the_results": {"notes": ["Where the gap without exact exchange is narrow or closed, as it is here, HSE06's electronic permittivity can be far off.", "The remaining notes are on the crystal's structure and ground state.", "Without a U, the gap in r²SCAN of a compound with moments on an open d shell can be several times too narrow."]}, "run_times": {"this_property": ["HSE06 single point (24 atoms, 18 k-points, spin-polarised): 67 s on 16 vCPUs (AMD EPYC).", "HSE06 DFPT permittivity and Born charges with their ground state (24 atoms, 18 k-points, further k-points of its own for the field's response, spin-polarised): 11 min on 32 vCPUs (AMD EPYC).", "Together these used 6.0 vCPU-hours."]}}